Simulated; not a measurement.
{"formula": "BaAgP", "space_group": "P6_3/mmc", "property": "Raman spectrum", "method": {"name": "harmonic modes at Γ, from force constants by displacements in r²SCAN+rVV10, and Born charges and Raman tensors by perturbation theory in r²SCAN, with Placzek's formula for a powder's areas at 532 nm and 300 K, off resonance", "program": "The DFT code, with our own scripts for the modes, their symmetries and their areas", "known_error": "In our tests on 40 insulators, half of 110 measured Raman lines were met within 1.4%, and nine in ten within 7%; the line of largest area was the one that is measured strongest in 8 of 10 crystals (whose spectra we took from memory), and no efficiency was set against a measured one."}, "notes": ["Strongest means of largest area. Widths aren't calculated, and a narrow line may stand taller.", "Only a few kinds of bond are examined in naming a mode's motion, so it may also stretch others."], "caution": "Some of these results are doubtful; see the notes after them.", "structure": {"cell": {"a": 4.482, "c": 8.865}, "sites": [["Ba", "2a", 0, 0, 0], ["Ag", "2c", "1/3", "2/3", 0.25], ["P", "2d", "1/3", "2/3", 0.75]], "relaxed_in": "r²SCAN+rVV10", "starting_structure": "a measured one from the Crystallography Open Database"}, "values": {"lines_allowed_by_symmetry": 2, "strongest_line_cm-1": 226, "strongest_line_percent_of_area": 76, "strongest_line_efficiency_1e-9_per_cm_per_sr": 2300, "total_efficiency_1e-9_per_cm_per_sr": 3000, "lines": [{"frequency_cm-1": 76, "symmetry": "E2g", "area_percent_of_strongest": 31, "kinetic_energy_and_motion": "Ag 88%"}, {"frequency_cm-1": 226, "symmetry": "E2g", "area_percent_of_strongest": 100, "kinetic_energy_and_motion": "P 88%; stretches Ag–P"}], "optical_modes_by_where_symmetry_allows_them": {"Raman": "2E2g", "infrared": "2A2u + 2E1u", "neither Raman nor infrared": "2B1g + B2u + E2u"}, "mean_electronic_permittivity": 10.78}, "ground_state": {"method": "r²SCAN+rVV10", "program": "dft", "energy_above_hull_meV_per_atom": 0, "magnetic_order": "none"}, "notes_on_the_results": {"notes": ["With a least direct gap of only 0.83 eV in r²SCAN+rVV10, the Raman strengths are rough, and in our test a gap of 1.2 eV gave ZnO the wrong strongest line. They grow fast as a gap narrows, so any error in the gap shows in them, and a laser of 2.33 eV that is near the real gap, or above it, gives other strengths, by resonance.", "A separate calculation of its harmonic spectrum, by frozen waves, found no imaginary mode at its own wavevectors.", "The remaining notes are on the crystal's structure and ground state.", "In r²SCAN+rVV10, a gap as narrow as this crystal's is often half the real one, or less."]}, "run_times": {"this_property": ["r²SCAN+rVV10 finite-difference Γ-point phonons with their ground state (6 atoms, 196 k-points): 24 s on 16 vCPUs (Intel Xeon).", "r²SCAN DFPT permittivity and Born charges with their ground state (6 atoms, 196 k-points, 484-point k-mesh for the density and further k-points of its own for the field's response): 2.6 min on 4 vCPUs (Intel Xeon Platinum 8375C).", "r²SCAN DFPT Raman tensors and χ⁽²⁾ with their ground state (6 atoms, 75 k-points, 864-point k-mesh for the density and further k-points of its own for the field's response): 5.3 min on 16 vCPUs (Intel Xeon).", "Together these used 1.7 vCPU-hours."]}}